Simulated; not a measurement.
{"formula": "Sr2ZnRhO5", "space_group": "Cmc2_1", "property": "spontaneous polarisation and its reversal", "method": {"name": "r²SCAN, with a search for a non-polar structure from which the Berry phase could be followed, at 0 K", "program": "The DFT code, with our own scripts for that search", "known_error": "The error of these figures isn't known, since our tests against measurement counted no such run."}, "notes": ["The search went on to far references, which take a large shear, or a shift of over 1.2 Å for some atom or 0.56 Å as a root mean square.", "Of six far references that were found, DFT was given only the one that a learned potential, PET-OMat, chose after relaxing each itself. No value here is the potential's.", "References were sought only in the crystal's primitive cell. An antipolar order that needs a larger cell wasn't tried, and could lie far lower, even below the crystal.", "The remaining notes are on the crystal's structure and ground state.", "r²SCAN can choose the wrong magnetic order, or give one to a crystal that really has none."], "caution": "The crystal's structure or ground state is in some doubt; see the notes after the results.", "values": {"spontaneous_polarisation_μC_per_cm2": null, "switching_barrier_upper_bound_meV_per_atom": null, "polar_well_depth_upper_bound_meV_per_atom": null, "ideal_switching_field_upper_bound_MV_per_cm": null}, "structure": {"cell": {"a": 3.284, "b": 14.169, "c": 10.078}, "sites": [["Sr", "4a", 0, 0.1096, 0], ["Sr", "4a", 0, 0.1296, 0.3883], ["Zn", "4a", 0, 0.4575, 0.2273], ["Rh", "4a", 0, 0.2156, 0.6728], ["O", "4a", 0, 0.0712, 0.6399], ["O", "4a", 0, 0.2804, 0.0493], ["O", "4a", 0, 0.2997, 0.2965], ["O", "4a", 0, 0.3548, 0.6886], ["O", "4a", 0, 0.499, 0.4036]], "relaxed_in": "r²SCAN", "starting_structure": "a calculated one from the Alexandria database"}, "ground_state": {"method": "r²SCAN", "program": "dft", "energy_above_hull_meV_per_atom": 57, "magnetic_order": "ferromagnetic", "kind_of_order_is_decided_in_this_method": false}, "notes_on_the_results": {"notes": ["No firm polarisation or barrier is given. The reference is a non-polar structure halfway to the reversed crystal, but it came out with no gap, or one under 0.15 eV, which in a magnet may be a failing of the calculation. Followed across the little gap that is left, its path gives a polarisation of 39.2 μC/cm² along +c and a barrier of 28.1 meV per atom, which are too unsure to be given as values. Each atom is taken straight to a nearby place of its kind in the reversed copy, so routes on which a group turns far, and most on which layers slide, aren't tried.", "Relaxed with its symmetry held, the reference has space group C2/c, and came out 28.0 meV per atom above the crystal.", "With its own axes and origin, it has a = 3.298 Å, b = 14.407 Å, c = 9.484 Å and beta = 90.44°, with Sr at 8f (0.0017, 0.3784, 0.4657), Zn at 4e (0, 0.014, 0.25), Rh at 4e (0, 0.7236, 0.25), O at 4a (0, 0, 0), O at 4e (0, 0.5827, 0.25), O at 4e (0, 0.868, 0.25) and O at 8f (0.0067, 0.2177, 0.1224).", "This reference did relax, but we give no depth for the polar well where a calculation on its route failed or is in doubt.", "A far one, in space group C2/c, lies 150 meV per atom above the crystal. It gives no polarisation, since it came out with no gap, or one under 0.15 eV, which in a magnet may be a failing of the calculation.", "The remaining notes are on the crystal's structure and ground state.", "The magnetic order is undecided, since the lowest states are too close to rank with confidence.", "The gap depends on the order: in r²SCAN and on the same k-points, another state, with opposed spins and no net moment, has a gap that is 0.06 eV wider.", "A distortion to a lower symmetry strains the crystal by up to 0.5% and shifts atoms by up to 0.03 Å, which is averaged out in the structure that is given.", "Without a U, the gap in r²SCAN of a compound with moments on an open d shell can be several times too narrow.", "The ground state leaves out spin–orbit coupling, which is strong on Rh, and can change or remove the moments, and with them the order and any gap."]}, "run_times": {"this_property": ["r²SCAN relaxation, 6 runs (18 atoms, spin-polarised): from 17 s (80 k-points, 2 steps) to 46 s (432 k-points, 2 steps) on 16 vCPUs (Intel Xeon), summing to 3.0 min.", "r²SCAN single point with band energies, 4 runs (18 atoms, 180 k-points, spin-polarised): from 20 s to 35 s (both of those: bands at 15 k-points) on 16 vCPUs (Intel Xeon), summing to 1.9 min.", "r²SCAN single point with Berry-phase polarisation, 6 runs (18 atoms, 192 k-points, spin-polarised): 20 to 33 s each on 16 vCPUs, summing to 2.7 min.", "The learned potential PET-OMat, screening of polarisation-switching paths (18 atoms, 6 paths): 58 s on 4 vCPUs (Intel Xeon).", "Together these used 2.1 vCPU-hours."]}}